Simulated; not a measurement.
{"formula": "Sc5Mg3", "space_group": "P4/mmm", "property": "plasma frequency and Fermi velocity", "method": {"name": "r²SCAN", "program": "The DFT code and BoltzTraP2 26.3.1", "known_error": "In our tests on 28 metals, its plasma frequencies missed the measured ones by 13% in the median and were mostly too high, most of all in the magnets Fe and FeSn, at 1.7 and 2.6 times the measured."}, "notes": ["BoltzTraP2 interpolated the bands from 450 irreducible k-points. The sums over the Fermi surface are at 300 K, without spin–orbit coupling. The plasma frequency is Drude's, unscreened. All electrons are taken to have one mean free path λ, which isn't calculated. Correlations that make electrons heavier are left out.", "These are the figures of the magnetic order that is given, and can change much with that order.", "The remaining notes are on the crystal's structure and ground state.", "r²SCAN can give a metal moments that are too large, or that the real one lacks, and can choose the wrong order."], "caution": "The crystal's structure or ground state is in some doubt; see the notes after the results.", "structure": {"cell": {"a": 3.296, "c": 17.644}, "sites": [["Sc", "1a", 0, 0, 0], ["Sc", "2g", 0, 0, 0.2494], ["Sc", "2h", 0.5, 0.5, 0.3744], ["Mg", "1b", 0, 0, 0.5], ["Mg", "2h", 0.5, 0.5, 0.1231]], "relaxed_in": "r²SCAN", "starting_structure": "a calculated one from the Alexandria database"}, "values": {"plasma_frequency_eV": 2.93, "rms_fermi_velocity_1e5_m_per_s": 3.69, "resistivity_times_mean_free_path_1e-16_ohm_m2": 23.0, "lowest_plasma_frequency_eV": 0.56, "highest_plasma_frequency_eV": 3.56, "resistivity_times_mean_free_path_along_best_axis_1e-16_ohm_m2": 15.7, "resistivity_times_mean_free_path_along_worst_axis_1e-16_ohm_m2": 318}, "ground_state": {"method": "r²SCAN", "program": "dft", "energy_above_hull_meV_per_atom": 5, "magnetic_order": "antiferromagnetic", "kind_of_order_is_decided_in_this_method": false}, "notes_on_the_results": {"notes": ["The plasma frequency is 3.56 eV in the ab plane and 0.56 along c, with a root mean square of 2.93. On their own k-mesh, these sums have 0.58 states per eV and atom at the Fermi level.", "The resistivity times λ is 15.7 × 10⁻¹⁶ Ω m² in the ab plane and 318 along c, with a harmonic mean of 23.0.", "The remaining notes are on the crystal's structure and ground state.", "The magnetic order is undecided, since the lowest states are too close to rank with confidence."]}, "run_times": {"this_property": ["r²SCAN single point with band energies, 7 runs (16 atoms, 242 k-points, spin-polarised): from 49 s (bands at 36 k-points) to 2.3 min (bands at 320 k-points) on 16 vCPUs (AMD EPYC), summing to 9.7 min.", "BoltzTraP2, band interpolation and Boltzmann transport, 4 runs (16 atoms, 30 bands): from 5 s (36 irreducible k-points) to 16 s (450 irreducible k-points) on 4 vCPUs (Intel Xeon), summing to 36 s.", "Together these used 2.6 vCPU-hours."]}}